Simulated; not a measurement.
{"formula": "PbInCrF6", "space_group": "P-31c", "property": "refractive index and optical absorption", "method": {"name": "r²SCAN+U by independent particles, moved to HSE06's gap, without excitons, local fields, phonons or spin–orbit coupling", "program": "dft", "known_error": "We have no test on magnets, and in our tests on 54 other crystals with direct gaps over 1.2 eV, it missed the refractive index measured below the gap by 3% on average."}, "notes": ["In a magnet one shift for all transitions is crude, and those within an ion's own shell, which colour many such crystals, are missing. If p, d or f levels of Pb form a band edge, spin–orbit coupling mixes them, which can brighten a weak or forbidden transition, though not one that parity forbids, and can shrink the spread between polarisations.", "Spin–orbit coupling, which is left out, narrows the band gap by an estimated 0.33 eV, and may move the onsets by as much. A solar cell's efficiency could be far from this one.", "The onsets share the error of HSE06's gap. In our tests on 44 magnetic insulators of 3d metals, HSE06 missed the measured gap, mostly an edge of absorption, by 0.7 eV on average, and was usually too wide.", "The remaining notes are on the crystal's structure and ground state.", "In our tests on five chlorides and bromides, the gap in r²SCAN with a U was up to 1.5 eV too narrow. We have tested no fluoride, whose gap may be several eV too narrow.", "With spin–orbit coupling a gap in r²SCAN+U is usually too narrow, so it needn't be nearer the real one than the gap without.", "r²SCAN+U can choose the wrong magnetic order, or give one to a crystal that really has none."], "caution": "The crystal's structure or ground state is in some doubt; see the notes after the results.", "values": {"refractive_index_at_long_wavelengths": 1.83, "electronic_permittivity": 3.35, "refractive_index_at_589_nm": 1.9, "refractive_index_at_589_nm_by_polarisation": {"across c": 1.92, "along c": 1.86}, "birefringence_at_long_wavelengths": 0.049, "birefringence_at_589_nm": 0.06, "abbe_number": 15, "onset_of_direct_absorption_at_1_per_μm_eV": 3.15, "onset_above_band_gap_eV": 0.03, "onset_of_direct_absorption_at_10_per_μm_eV": 3.5, "direct_absorption_at_589_nm_per_μm": 0, "efficiency_of_an_ideal_solar_cell_0.5_μm_thick_by_direct_absorption_percent": 3.0}, "structure": {"cell": {"a": 6.104, "c": 9.119}, "sites": [["Pb", "2b", 0, 0, 0], ["In", "2c", "1/3", "2/3", 0.25], ["Cr", "2d", "2/3", "1/3", 0.25], ["F", "12i", 0.0878, 0.3967, 0.6289]], "relaxed_in": "r²SCAN+U (U = 1 eV on Cr)", "starting_structure": "a calculated one from the Alexandria database"}, "ground_state": {"method": "r²SCAN+U", "program": "dft", "energy_above_hull_meV_per_atom": 90, "magnetic_order": "ferromagnetic", "kind_of_order_is_decided_in_this_method": false}, "notes_on_the_results": {"notes": ["Every transition is moved up by 0.81 eV, which makes the least direct gap 3.13 eV, as in HSE06. That is also its band gap.", "The transition across r²SCAN+U's least direct gap, at M, is weak: its Kane energy 2|p|²/m is 0.25 eV, as a mean over polarisations (0.37 across c and 0.00 along c). The first transition at that point whose mean Kane energy is 1 eV or more lies 2.05 eV higher.", "Some polarisation reaches 1 per μm at 3.14 eV, and at 3.42 eV all of them do, a spread of 0.28 eV. By axis, it is first reached at 3.14 eV across c and 3.42 eV along c.", "Up to 10 eV, the mean ε₂, smoothed by 0.1 eV, has 5 peaks, of which the lowest in energy and the most prominent are 1.3 at 3.7 eV, 2.8 at 5.0 eV, 4.2 at 7.6 eV and 3.7 at 8.8 eV.", "Sunlight (AM1.5G) offers 1.3 mA/cm² above the band gap of 3.13 eV, of which a film 500 nm thick on a mirror, with no reflection at its front, absorbs 1.2. With only the radiative loss of a perfect absorber with that gap, a film's efficiency would be 3.0%.", "The remaining notes are on the crystal's structure and ground state.", "The magnetic order is undecided, since the lowest states are too close to rank with confidence.", "The gap depends on the order: in r²SCAN+U and on the same k-points, another state, with opposed spins and no net moment, has a gap that is 0.17 eV wider."]}, "run_times": {"this_property": ["HSE06 single point (18 atoms, 24 k-points, spin-polarised): 38 s on 16 vCPUs (Intel Xeon).", "r²SCAN+U single point with independent-particle optics (18 atoms, 144 k-points, 157 bands, k·p interpolation between the k-points, spin-polarised): 56 s on 16 vCPUs (Intel Xeon).", "r²SCAN+U single point with independent-particle optics (18 atoms, 144 k-points, 1 k-point for the optics, 38 empty bands, spin-polarised): 26 s on 16 vCPUs (Intel Xeon).", "Together these used 32 vCPU-minutes."]}}